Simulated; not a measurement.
{"formula": "Zr5W", "space_group": "Cm", "property": "electric field gradients and quadrupole couplings", "method": {"name": "r²SCAN", "program": "dft", "known_error": "In our tests on 74 crystals, 83 quadrupole couplings of various elements lay typically 10% from the measured ones, and within 25% four times in five, though small ones can be far off."}, "notes": ["The gradients are for atoms at rest. Vzz is the tensor's principal value of largest size. A coupling is the size of eQVzz/h, for the isotope's tabulated quadrupole moment Q (Stone, IAEA, INDC(NDS)-0833, 2021). A site's number counts its element's sites in the structure's order.", "Spin–orbit coupling is left out, which can move the gradients at and beside W. In our tests it moved some heavy elements' by next to nothing, and Bi's in Bi₂Se₃ by over half.", "We haven't compared a gradient at W with measurement, so the known error doesn't cover it."], "caution": "Some of these results are doubtful; see the notes after them.", "values": {"sites": {"Zr1": {"Vzz_1e21_V_per_m2": 4.56, "asymmetry": 0.43, "Vzz_axis": "at 84° to its shortest bond (to W)", "isotope": "91Zr", "quadrupole_coupling_size_MHz": 19.4, "highest_NQR_line_MHz": 5.63}, "Zr2": {"Vzz_1e21_V_per_m2": 9.63, "asymmetry": 0.4, "Vzz_axis": "at 81° to its shortest bond (to W)", "isotope": "91Zr", "quadrupole_coupling_size_MHz": 41.0, "highest_NQR_line_MHz": 11.9}, "Zr3": {"Vzz_1e21_V_per_m2": 5.22, "asymmetry": 0.15, "Vzz_axis": "at 83° to its shortest bond (to W)", "isotope": "91Zr", "quadrupole_coupling_size_MHz": 22.2, "highest_NQR_line_MHz": 6.64}, "Zr4": {"Vzz_1e21_V_per_m2": -2.02, "asymmetry": 0.72, "Vzz_axis": "at 37° to its shortest bond (to W)", "isotope": "91Zr", "quadrupole_coupling_size_MHz": 8.6, "highest_NQR_line_MHz": 2.38}, "Zr5": {"Vzz_1e21_V_per_m2": 4.83, "asymmetry": 0.09, "Vzz_axis": "towards a neighbouring Zr", "isotope": "91Zr", "quadrupole_coupling_size_MHz": 20.5, "highest_NQR_line_MHz": 6.15}, "W": {"Vzz_1e21_V_per_m2": 6.76, "asymmetry": 0.64}}}, "structure": {"cell": {"a": 11.155, "b": 3.433, "c": 7.306, "beta": 110.01}, "sites": [["Zr", "2a", 0, 0, 0], ["Zr", "2a", 0.0107, 0, 0.4389], ["Zr", "2a", 0.3062, 0, 0.1513], ["Zr", "2a", 0.324, 0, 0.6129], ["Zr", "2a", 0.6458, 0, 0.7929], ["W", "2a", 0.6676, 0, 0.308]], "relaxed_in": "r²SCAN", "starting_structure": "a calculated one from the Alexandria database"}, "ground_state": {"method": "r²SCAN", "program": "dft", "energy_above_hull_meV_per_atom": 132, "magnetic_order": "none"}, "notes_on_the_results": {"notes": ["At W, a coarser mesh of k-points may change the gradient by up to a quarter, or by 0.04 × 10²¹ V/m² where it is small."]}, "run_times": {"this_property": ["r²SCAN single point with electric field gradients, 2 runs (6 atoms): 26 s (1,470 k-points) and 39 s (3,159 k-points) on 16 vCPUs."]}}